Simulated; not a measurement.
{"formula": "ThTe", "space_group": "Pm-3m", "property": "surface energy and work function", "of": {"face": "(1 0 0)", "termination": "half a plane of Te, with Th at 1.92 Å beneath it as cut"}, "method": {"name": "r²SCAN+rVV10 on a slab", "program": "dft", "known_error": "In our r²SCAN tests, work functions were 0.2 eV too low on average and up to 0.7 (37 faces of 16 crystals), and five elements' mean surface energies within 21% of measurement; compounds' are untested."}, "notes": ["The surface stress is rough: in our test on one face of a metal, it went from 0.8 to 1.9 N/m with the mesh and the thickness.", "The cut leaves half of one plane on each side, and a face that ends in a whole plane can have very different values.", "The cut breaks 27.0 Th–Te (3.33 Å) and 6.8 Th–Th (3.85 Å) bonds per nm², for the two new faces together.", "The slab is bare and stoichiometric. A learned potential (PET-OMat) chose its cut and starting positions, from which r²SCAN+rVV10 relaxed it. A reconstruction may have been missed, and no other thickness was tried.", "The values leave out spin–orbit coupling."], "values": {"surface_energy_J_per_m2": 1.25, "work_function_eV": 4.44, "tensile_surface_stress_averaged_over_directions_N_per_m": 2.2, "outer_atoms_move_out_from_slab_middle_A": {"Te": -0.08}}, "structure": {"cell": {"a": 3.846}, "sites": [["Th", "1a", 0, 0, 0], ["Te", "1b", 0.5, 0.5, 0.5]], "relaxed_in": "r²SCAN+rVV10", "starting_structure": "a measured one from the Crystallography Open Database", "slab": {"atoms": 16, "thickness_A": 15.4, "surface_cell": {"a": 5.44, "b": 5.44, "gamma": 90.0}}}, "ground_state": {"method": "r²SCAN+rVV10", "program": "dft", "energy_above_hull_meV_per_atom": 0, "magnetic_order": "none"}, "run_times": {"this_property": ["The learned potential PET-OMat, first guess at the structure, which DFT may not use (2 atoms): 10 s on 4 vCPUs (Intel Xeon).", "The learned potential PET-OMat, screening and relaxations of candidate slabs, 3 runs (at most 112 atoms): from 14 s (1 face) to 24 s (8 faces) on 16 vCPUs (Intel Xeon), summing to 53 s.", "r²SCAN+rVV10 relaxation in a fixed cell, 5 runs (cell with vacuum): from 16 s (16 atoms, 49 k-points, 4 steps) to 64 s (28 atoms, 28 k-points, 5 steps) on 16 vCPUs (AMD EPYC), summing to 2.9 min.", "r²SCAN+rVV10 single point, 5 runs (cell with vacuum): from 14 s (16 atoms, 100 k-points) to 53 s (28 atoms, 60 k-points) on 16 vCPUs (AMD EPYC), summing to 2.5 min.", "r²SCAN+rVV10 single point, 4 runs: from 15 s (2 atoms, 3,000 k-points) to 43 s (4 atoms, 1,800 k-points) on 4 vCPUs (AMD EPYC), summing to 1.8 min.", "Together these used 1.8 vCPU-hours.", "These runs were for 5 cuts of its faces together."]}}